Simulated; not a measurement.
{"formula": "Mg10FeO11", "space_group": "P-1", "property": "magnetic ground state among collinear orders", "method": {"name": "r²SCAN+U (U = 2.5 eV on Fe)", "program": "dft", "known_error": "On oxides and halides with a U in our tests, it told rightly whether a magnet has a net moment or is an antiferromagnet in 158 of 184, missed measured ordered moments by 0.3 μB on average, and gave an order to 10 of 11 that really have none. Its competing phases and elements may have used one too. Put on one zero, their energies agreed within 0.13 meV per atom in nine of ten, but about one magnetic run in fifty ended in another state."}, "notes": ["The moments are spins alone, and a site's is that within a sphere whose radius is about 0.4 of its atom's shortest bond.", "A label such as O2 counts that element's sites, in the structure's order.", "In our tests on oxides, the gap in r²SCAN with a U missed measured ones by 0.5 eV on average, and was about as often too wide as too narrow."], "caution": "Some of these results are doubtful; see the notes after them.", "values": {"magnetic_order": "ferromagnetic", "kind_of_order_is_decided_in_this_method": false, "net_moment_μB_per_formula_unit": 4.0, "magnetisation_T": 0.23, "site_moments_μB": {"Fe": 3.44, "O2": 0.05, "O3": 0.04, "O6": 0.03}, "list_of_orders": [{"order": "spins opposed in none of the Fe–Fe pairs at 5.17 Å, all at 6.64 Å and none at 6.69 Å", "energy_meV_per_magnetic_atom": -0.3}, {"order": "spins opposed in none of the Fe–Fe pairs at 5.17 Å, all at 6.64 Å and all at 6.69 Å", "energy_meV_per_magnetic_atom": -0.3}, {"order": "spins opposed in all of the Fe–Fe pairs at 5.17 Å, all at 6.64 Å and none at 6.69 Å", "energy_meV_per_magnetic_atom": -0.3}, {"order": "spins opposed in all of the Fe–Fe pairs at 5.17 Å, all at 6.64 Å and all at 6.69 Å", "energy_meV_per_magnetic_atom": -0.3}, {"order": "parallel spins", "energy_meV_per_magnetic_atom": 0}]}, "structure": {"cell": {"a": 5.175, "b": 6.688, "c": 6.64, "alpha": 107.59, "beta": 104.72, "gamma": 97.42}, "sites": [["Mg", "2i", 0.0914, 0.8166, 0.3627], ["Mg", "2i", 0.1795, 0.6337, 0.7274], ["Mg", "2i", 0.2732, 0.4517, 0.0903], ["Mg", "2i", 0.3663, 0.2734, 0.4557], ["Mg", "2i", 0.4576, 0.0916, 0.8194], ["Fe", "1a", 0, 0, 0], ["O", "1f", 0.5, 0, 0.5], ["O", "2i", 0.0439, 0.9091, 0.6811], ["O", "2i", 0.1398, 0.7204, 0.0474], ["O", "2i", 0.2268, 0.544, 0.4089], ["O", "2i", 0.3167, 0.3613, 0.7717], ["O", "2i", 0.4219, 0.1867, 0.1406]], "relaxed_in": "r²SCAN+U (U = 2.5 eV on Fe)", "starting_structure": "a calculated one from the Alexandria database"}, "ground_state": {"method": "r²SCAN+U", "program": "dft", "energy_above_hull_meV_per_atom": 6}, "notes_on_the_results": {"notes": ["By their coarse meshes of k-points, the list's energies can be several meV off.", "The lowest orders that were compared lie within 1 meV per magnetic atom of each other, so in this method the crystal would order only below about 10 K, if at all, unless other pairs of spins couple more strongly.", "The lowest calculated mixture of competing phases rests on the fitted energy of Fe, with which that metal's compounds are usually off by 0.1 eV for each of its atoms, and seldom by over 0.3. Alloys and other metal-rich compounds of Fe are left out in r²SCAN+U, and one of them might lower the mixture.", "The magnetic order is undecided, since the lowest states are too close to rank with confidence. One of them has opposed spins and no net moment, and the values are for another.", "No state is clearly lower than this one, of those found from nine collinear starts. The list's distances and energies, per Fe, are from rougher runs with fewer k-points, on the structure relaxed from parallel spins. With the full k-points, and relaxed only where that promised a gain, the best other state lies 0.3 meV per Fe lower. That is so slight that parallel spins are shown by convention. In the rougher runs, an opposed order at −0.3 meV per Fe has a gap in r²SCAN+U that is 0.15 eV wider than parallel spins'. The list leaves out further states, from 0.0 up.", "The electrons with a U may settle in several states, and this is the lowest that a search found in this cell."]}}